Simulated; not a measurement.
{"case": "Sn in place of Si at the interface of PtSi(001) on Si(001)", "method": "The results below are calculated by density functional theory, and not measured. Each follows the name of its functional. The learned potential PET-MAD relaxed 320 starting structures. From its lowest, r²SCAN in our DFT code (PAW, 500 eV, Gaussian smearing of 0.1 eV) relaxed 21 to 0.02 eV/Å on a shifted 2×2 k-mesh, and gave the listed sites' values on 4×4. The slab has a dipole correction. Its two ends are held, at the distance that PET-MAD's relaxation or else the clean cell gave, unless r²SCAN's stress across it was over 0.3 GPa and so reset that. HSE06, also in our DFT code, ran on the whole cell at r²SCAN's structures. Its value is its difference from r²SCAN on 2×2, added to r²SCAN's. Taking that on 2×2 with another shift instead moves the energies and shifts that are given by up to 0.02 eV. Band edges are the bulk crystal's in the same functional, placed in the cell by the potential at its atoms. A site has spin only where a moment is given. Nothing has spin–orbit coupling.", "check_against_measurements": "This method failed its check against measurements: r²SCAN missed 14 segregation and partition energies at silicides and germanides by 0.46 eV (root mean square), against 0.28 eV for guessing zero, though nearly all of those rest on one study each and about half weren't at equilibrium. Its shifts at the lowest site missed 22 measured changes in the effective barrier, mostly at unknown densities of dopant, by 0.26 eV, against 0.29 eV for guessing no change, and had the right sign for only 11 of the 15 that were 0.1 eV or more. No measurement tested the segregation energy from the semiconductor's interior, which site is lowest, the barriers themselves, or any value in HSE06 or at the lower density.", "numerical_checks": "In 24 cases at contacts, r²SCAN single points in VASP came within 0.08 eV of our DFT code's for one segregation energy each and any shift, and a finer k-mesh moved those by up to 0.04 eV. A longer search found no lower site for that energy but for a form of Se in Si that only a dense sheet can take. A slab thinner by a fifth moved four dopants' energies at one contact by up to 0.07 eV from the semiconductor's interior and 0.13 eV from the metal's.", "limits": "This is one ordered interface at 0 K, with one dopant atom in each cell. It has no steps, dislocations, vacancies, clusters or second phases, which can dominate a real sample, and nothing tests whether so much of the dopant would dissolve.", "interface": "Calculated figures here are r²SCAN's, unless another method is named. PtSi (MnP type, space group Pnma, with a = 5.61, b = 3.61 and c = 5.95 Å before straining) is laid with its (001) face on Si(001), and its [0 1 0] direction along the semiconductor's [1 0 0]. The semiconductor has r²SCAN's own lattice, and the contact is strained to fit it, by +0.5% along that direction and −3.0% across it. That leaves it under a mean compression of 2.9 GPa, which a relaxed film lacks. That stress raises a dopant's energy inside the contact by about 0.09 eV for each 5 Å³ that it adds, and does the opposite for one that shrinks the crystal. This orientation was picked because it fits a small cell, and needn't be the one in which a real film grows. Inside the contact, atoms have relaxed 0.07 Å (root mean square) off the strained crystal's sites. The Si ends in a plane of 8 Si, with 2 bonds between those atoms. The next plane has 2 Si, and the one over it 6 Si. The bonds from the semiconductor to the contact, up to 1.2 times the sum of the covalent radii, are 10 Si–Si of 2.32 to 2.49 Å and 2 Si–Pt of 2.44 Å. The contact lacks 1 Pt, whose site 2.6 Å over the boundary is empty. The slab has 29 Å of the semiconductor under 15 Å of the contact. The contact's far face is held on the strained crystal's sites, and is bare. Hydrogen closes every bond of the semiconductor's far face. The learned potential PET-MAD searched over where each crystal ends and how the two lie, with single atoms of Pt and Si added or removed, and r²SCAN relaxed 10 of its lowest structures. The lowest of those was taken. Short anneals with that potential then found no lower arrangement of the same atoms. The search may have missed a lower structure, and kept only abrupt ones, so any mixing or further reaction of the two crystals is left out. The structure wasn't compared with a measured one.", "definitions": "The segregation energy is that of the cell with Sn on the lowest site found at the interface, less that with it on the lowest found in one side's interior, both in place of Si. It is negative where the dopant prefers the interface, which reaches from about 3.7 Å under the boundary to 3.6 Å over it. The boundary is the height at which Si, below, meets PtSi. The energies in sites count from that lowest site at the interface. Every cell is neutral and has one dopant, so in an interior too the dopants form a sheet. Its carriers can pass to the other side, 1 to 2 nm away, so that reference isn't a bulk crystal's at a set Fermi level. The shift is the doped cell's barrier for electrons less the clean cell's, from the electrostatic potential at the deep atoms of each side, so that it includes any band bending in the first 1 to 2 nm. The barrier for holes changes by as much the other way. A barrier lies between the Fermi level and a band edge of bulk Si, and is negative where the Fermi level is in that band. Sn was also tried in place of Pt or as an interstitial, with DFT only where the potential put that near the lowest. Sites that replace different atoms are compared at the chemical potentials that the crystals Si and PtSi set.", "warnings": ["There is no value at a lower density, so how far the results are from a lone dopant's is untested.", "Some of these results are doubtful; see the notes after them."], "dopant_density_in_1e14_per_cm2": 0.84, "segregation_energy_eV": {"from the interior of Si": {"r2SCAN": -0.84, "HSE06": -0.84}, "from the interior of PtSi": {"r2SCAN": -1.04, "HSE06": -1.02}}, "electron_barrier_shift_eV": {"r2SCAN": -0.01, "HSE06": -0.02}, "lowest_site_at_the_interface": {"relaxed_in": "r2SCAN", "place": "the first atomic layer of Si", "sort": "in place of Si", "height_over_the_boundary_A": -0.3, "neighbours": "4 Si at 2.63 to 2.71 Å and 2 Pt at 2.93 to 3.15 Å", "replaces_atom": 192}, "partition_energy_eV": {"inside PtSi less inside Si": {"r2SCAN": 0.2, "HSE06": 0.18}}, "barriers_eV": {"r2SCAN": {"clean": {"for electrons": 0.75, "for holes": 0.03}, "doped": {"for electrons": 0.74, "for holes": 0.04}}, "HSE06": {"clean": {"for electrons": 1.0, "for holes": 0.15}, "doped": {"for electrons": 0.98, "for holes": 0.17}}}, "sites": [{"relaxed_in": "r2SCAN", "place": "the interior of Si", "sort": "in place of Si", "height_over_the_boundary_A": -15.6, "neighbours": "4 Si at 2.53 Å", "replaces_atom": 83, "counts_as_the_interface": false, "energy_eV": {"r2SCAN": 0.84, "HSE06": 0.84}}, {"relaxed_in": "r2SCAN", "place": "the seventh atomic layer of Si", "sort": "in place of Si", "height_over_the_boundary_A": -8.8, "neighbours": "4 Si at 2.53 to 2.54 Å", "replaces_atom": 88, "counts_as_the_interface": false, "energy_eV": {"r2SCAN": 0.85}}, {"relaxed_in": "r2SCAN", "place": "the third atomic layer of Si", "sort": "in place of Si", "height_over_the_boundary_A": -3.2, "neighbours": "4 Si at 2.55 to 2.60 Å", "replaces_atom": 180, "counts_as_the_interface": true, "energy_eV": {"r2SCAN": 0.51, "HSE06": 0.51}, "electron_barrier_shift_eV": {"r2SCAN": 0.0, "HSE06": 0.01}}, {"relaxed_in": "r2SCAN", "place": "the second atomic layer of Si", "sort": "in place of Si", "height_over_the_boundary_A": -1.7, "neighbours": "4 Si at 2.56 to 2.68 Å", "replaces_atom": 191, "counts_as_the_interface": true, "energy_eV": {"r2SCAN": 0.19}, "electron_barrier_shift_eV": {"r2SCAN": 0.0}}, {"relaxed_in": "r2SCAN", "place": "the first atomic layer of Si", "sort": "in place of Si", "height_over_the_boundary_A": -0.4, "neighbours": "4 Si at 2.62 to 2.71 Å and 2 Pt at 3.00 to 3.07 Å", "replaces_atom": 182, "counts_as_the_interface": true, "energy_eV": {"r2SCAN": 0.18}, "electron_barrier_shift_eV": {"r2SCAN": -0.16}}, {"relaxed_in": "r2SCAN", "place": "the first atomic layer of Si", "sort": "in place of Si", "height_over_the_boundary_A": -0.3, "neighbours": "4 Si at 2.63 to 2.71 Å and 2 Pt at 2.93 to 3.15 Å", "replaces_atom": 192, "counts_as_the_interface": true, "energy_eV": {"r2SCAN": 0.0, "HSE06": 0.0}, "electron_barrier_shift_eV": {"r2SCAN": -0.01, "HSE06": -0.02}}, {"relaxed_in": "r2SCAN", "place": "the second atomic layer of PtSi", "sort": "in place of Si", "height_over_the_boundary_A": 0.9, "neighbours": "2 Si at 2.61 to 2.66 Å and 4 Pt at 2.68 to 3.07 Å", "replaces_atom": 227, "counts_as_the_interface": true, "energy_eV": {"r2SCAN": 0.22}, "electron_barrier_shift_eV": {"r2SCAN": -0.07}}, {"relaxed_in": "r2SCAN", "place": "the interior of PtSi", "sort": "in place of Si", "height_over_the_boundary_A": 7.2, "neighbours": "6 Pt at 2.63 to 2.77 Å and 1 Si at 2.83 Å", "replaces_atom": 282, "counts_as_the_interface": false, "energy_eV": {"r2SCAN": 1.04, "HSE06": 1.02}}], "change_in_an_electrons_potential_energy": {"about": "In r²SCAN, with the dopant on that lowest site: the median over the other atoms in slices of 4 Å, against the deep atoms of Si.", "height_over_the_boundary_A": [-29, -27, -22, -18, -14, -10, -6, -2, 2, 6, 10, 14], "eV": [0.0, 0.0, 0.0, 0.0, 0.0, 0.0, -0.01, 0.0, 0.03, 0.01, 0.01, 0.01]}, "structures": {"about": "Cartesian positions in Å, both relaxed in r²SCAN. The doped one has the lowest site at the interface, and began from PET-MAD's relaxed structure. Atoms count from 1.", "cell": [[7.6993, 7.6993, 0.0], [-7.6993, 7.6993, 0.0], [0.0, 0.0, 58.7705]], "boundary_z": 37.02, "held_atoms": [1, 2, 9, 10, 17, 18, 25, 26, 33, 34, 41, 42, 49, 50, 57, 58, 65, 66, 67, 68, 69, 70, 71, 72, 73, 74, 75, 76, 77, 78, 79, 80, 245, 246, 247, 248, 258, 259, 260, 261, 271, 272, 273, 274, 284, 285, 286, 287, 297, 298, 299, 300, 310, 311, 312, 313], "clean": ["Si 7.388 7.701 7.873", "Si 0.037 1.927 9.159", "Si -5.742 5.777 10.518", "Si -5.779 7.702 11.878", "Si 3.845 11.553 13.239", "Si -3.850 5.779 14.600", "Si -1.925 1.930 15.961", "Si -1.925 3.855 17.322", "Si -0.311 3.851 7.873", "Si 0.037 5.776 9.159", "Si -5.742 9.627 10.518", "Si 1.921 3.853 11.878", "Si -3.854 7.703 13.239", "Si -3.850 9.629 14.600", "Si -1.925 5.780 15.960", "Si -1.925 7.705 17.322", "Si 3.539 11.551 7.873", "Si -3.813 5.776 9.159", "Si -1.892 1.928 10.518", "Si -1.929 3.853 11.878", "Si 7.695 7.703 13.239", "Si -0.001 1.929 14.599", "Si -5.775 5.780 15.960", "Si -5.775 7.705 17.321", "Si -4.161 7.701 7.873", "Si -3.813 9.626 9.159", "Si -1.892 5.777 10.518", "Si -1.929 7.702 11.878", "Si -0.004 3.854 13.239", "Si 0.000 5.779 14.599", "Si 1.924 1.930 15.960", "Si 1.924 3.855 17.322", "Si 3.538 3.851 7.873", "Si 3.886 5.776 9.159", "Si -1.892 9.627 10.518", "Si -1.929 11.552 11.878", "Si -0.004 7.703 13.239", "Si -0.001 9.629 14.599", "Si 1.924 5.780 15.961", "Si 1.924 7.705 17.322", "Si 3.538 7.701 7.873", "Si 3.886 9.626 9.159", "Si -1.892 13.477 10.518", "Si 5.770 7.702 11.878", "Si -0.004 11.553 13.239", "Si -0.001 13.478 14.599", "Si 1.924 9.629 15.960", "Si 1.924 11.555 17.322", "Si -0.311 7.701 7.873", "Si 0.037 9.626 9.159", "Si 1.957 5.777 10.518", "Si 1.921 7.703 11.878", "Si 3.845 3.854 13.239", "Si 3.849 5.779 14.600", "Si -1.925 9.629 15.961", "Si -1.925 11.555 17.322", "Si -0.311 11.551 7.873", "Si 0.037 13.476 9.159", "Si 1.957 9.627 10.518", "Si 1.921 11.552 11.878", "Si 3.845 7.703 13.239", "Si 3.849 9.629 14.600", "Si 5.774 5.780 15.960", "Si 5.774 7.705 17.322", "H 5.915 7.701 7.670", "H -7.444 7.701 6.500", "H 0.256 3.851 6.500", "H -1.784 3.851 7.670", "H -3.594 3.851 6.500", "H 2.065 11.551 7.670", "H -3.594 7.701 6.500", "H -5.634 7.701 7.670", "H 2.065 3.851 7.670", "H -3.594 11.551 6.500", "H 4.105 7.701 6.500", "H 2.065 7.701 7.670", "H 0.256 7.701 6.500", "H -1.784 7.701 7.670", "H 0.256 11.551 6.500", "H -1.784 11.551 7.670", "Si 0.000 0.006 18.683", "Si 0.000 1.931 20.044", "Si -5.773 5.782 21.406", "Si -5.771 7.707 22.766", "Si -3.847 3.858 24.129", "Si -3.846 5.784 25.489", "Si -1.915 1.934 26.848", "Si -1.909 3.861 28.206", "Si 0.001 15.401 29.560", "Si 0.000 3.856 18.683", "Si 0.001 5.781 20.044", "Si 1.926 1.932 21.404", "Si 1.927 3.857 22.764", "Si -3.847 7.709 24.129", "Si -3.844 9.634 25.490", "Si -1.916 5.784 26.846", "Si -1.918 7.703 28.215", "Si 0.007 3.853 29.586", "Si -3.850 3.856 18.682", "Si -3.849 5.780 20.043", "Si -1.924 1.932 21.406", "Si -1.923 3.858 22.767", "Si 0.003 0.008 24.125", "Si 0.005 1.933 25.485", "Si -5.773 5.782 26.847", "Si -5.772 7.709 28.203", "Si 3.857 11.541 29.546", "Si -3.850 7.705 18.682", "Si -3.849 9.631 20.043", "Si -1.925 5.781 21.404", "Si -1.924 7.706 22.765", "Si 0.003 3.859 24.126", "Si 0.006 5.784 25.487", "Si 1.930 1.936 26.847", "Si 1.927 3.855 28.216", "Si -3.851 7.690 29.564", "Si 3.850 3.856 18.683", "Si 3.850 5.782 20.043", "Si -1.925 9.632 21.405", "Si -1.925 11.558 22.765", "Si 0.000 7.708 24.125", "Si -0.004 9.632 25.486", "Si 1.925 5.785 26.858", "Si 1.925 7.717 28.214", "Si 3.853 3.867 29.574", "Si 3.849 7.706 18.683", "Si 3.850 9.631 20.044", "Si 5.774 5.783 21.405", "Si 5.774 7.708 22.768", "Si -0.002 11.558 24.127", "Si 0.000 13.483 25.488", "Si 1.916 9.636 26.847", "Si 1.917 11.558 28.210", "Si 3.849 7.732 29.575", "Si 0.000 7.706 18.683", "Si 0.000 9.631 20.044", "Si 1.926 5.783 21.405", "Si 1.926 7.709 22.766", "Si 3.850 3.858 24.127", "Si 3.846 5.782 25.489", "Si -1.922 9.635 26.859", "Si -1.921 11.568 28.214", "Si 0.005 7.715 29.582", "Si 0.000 11.556 18.683", "Si 0.001 13.481 20.045", "Si 1.926 9.633 21.405", "Si 1.926 11.557 22.768", "Si 3.849 7.710 24.131", "Si 3.851 9.636 25.495", "Si 5.770 5.785 26.845", "Si 5.772 7.707 28.208", "Si -0.003 11.584 29.586", "Si -0.026 1.907 30.930", "Si 1.952 13.450 32.328", "Si -5.702 7.692 33.640", "Si -3.805 3.866 35.079", "Si -3.688 5.878 36.308", "Si 0.020 5.785 30.943", "Si -5.782 9.588 32.236", "Si 1.932 3.808 33.561", "Si -3.766 7.810 35.014", "Si -3.224 9.709 36.348", "Si -3.864 5.743 30.907", "Si 5.778 9.621 32.353", "Si -1.896 3.865 33.688", "Si -7.620 7.648 34.977", "Si 0.213 1.956 36.176", "Si -3.842 9.621 30.907", "Si -1.943 5.735 32.245", "Si -1.926 7.652 33.565", "Si 0.083 3.948 34.993", "Si 0.628 5.841 36.339", "Si 3.851 5.810 30.923", "Si -1.924 9.634 32.275", "Si -1.957 11.607 33.585", "Si -0.029 7.664 34.933", "Si -0.787 9.536 36.165", "Si 3.867 9.655 30.955", "Si 5.760 5.849 32.297", "Si 5.735 7.719 33.777", "Si -0.129 11.524 35.057", "Si -0.045 13.456 36.441", "Si 0.006 9.655 30.932", "Si 1.953 5.812 32.312", "Si 1.931 7.794 33.654", "Si 3.827 3.830 34.933", "Si 3.072 5.700 36.180", "Si 0.013 13.511 30.965", "Si 1.931 9.691 32.297", "Si 1.902 11.555 33.764", "Si 3.755 7.747 35.186", "Si 3.790 9.749 36.647", "Pt 0.093 6.270 38.673", "Pt 3.129 5.503 41.977", "Pt -2.775 11.153 42.594", "Pt 1.738 3.977 39.508", "Si 2.109 6.350 39.981", "Si 3.740 4.859 38.265", "Si -4.591 10.529 41.111", "Pt -3.806 10.092 38.690", "Pt -0.753 9.310 41.949", "Pt 1.087 7.320 42.585", "Pt -2.132 7.778 39.494", "Si -1.748 10.164 39.949", "Si -0.088 8.738 38.258", "Si -0.755 6.728 41.108", "Si 6.038 9.318 37.501", "Pt -2.739 3.463 39.058", "Pt 0.606 2.972 42.001", "Pt -5.290 8.627 42.569", "Pt -0.483 1.854 39.667", "Si -0.611 4.237 40.066", "Si 1.564 1.822 38.108", "Si -7.222 8.011 41.266", "Si 2.033 13.358 37.536", "Pt -6.547 7.315 39.065", "Pt -3.389 6.690 41.875", "Pt -1.451 4.789 42.484", "Si -4.453 7.938 39.997", "Si -2.215 5.683 38.151", "Si -3.489 4.249 41.149", "Pt 2.264 8.470 38.983", "Pt 5.771 8.152 41.946", "Pt -0.234 13.695 42.609", "Pt 4.494 6.758 39.697", "Si 4.357 9.133 40.195", "Si 6.459 7.060 38.195", "Si -2.095 13.064 41.233", "Pt -1.598 12.302 38.996", "Pt 1.892 11.986 41.955", "Pt 3.638 9.868 42.587", "Pt 0.654 10.643 39.713", "Si 0.496 13.011 40.188", "Si 2.595 11.126 38.342", "Si 1.773 9.237 41.227", "Si 1.165 4.891 43.258", "Pt -0.154 6.008 44.914", "Pt 3.211 5.586 47.955", "Pt -2.737 11.175 48.561", "Pt 1.944 4.250 45.627", "Si 1.220 4.907 49.340", "Si 1.852 6.658 46.273", "Si 3.841 4.803 44.258", "Si -4.641 10.587 47.260", "Pt -0.097 6.026 50.924", "Pt 1.828 4.101 51.614", "Si 1.853 6.643 52.270", "Si 3.778 4.718 50.268", "Si -2.737 8.671 43.203", "Pt -3.993 9.844 44.934", "Pt -0.635 9.436 47.956", "Pt 1.109 7.326 48.557", "Pt -1.909 8.081 45.610", "Si -2.631 8.755 49.337", "Si -2.002 10.489 46.275", "Si -0.016 8.648 44.250", "Si -0.800 6.741 47.256", "Pt -3.946 9.876 50.924", "Pt -2.021 7.951 51.614", "Si -1.996 10.492 52.270", "Si -0.071 8.567 50.268", "Si -1.404 2.366 43.216", "Pt -2.714 3.455 44.885", "Pt 0.645 3.017 47.959", "Pt -5.308 8.605 48.561", "Pt -0.613 1.698 45.609", "Si -1.346 2.341 49.339", "Si -0.722 4.101 46.263", "Si 1.294 2.256 44.241", "Si -7.219 8.039 47.262", "Pt -2.663 3.460 50.924", "Pt -0.738 1.535 51.614", "Si -0.713 4.076 52.270", "Si 1.212 2.151 50.268", "Si -5.297 6.191 43.237", "Pt -6.585 7.283 44.915", "Pt -3.208 6.861 47.957", "Pt -1.457 4.755 48.557", "Pt -4.468 5.541 45.592", "Si -5.197 6.188 49.341", "Si -4.574 7.943 46.271", "Si -2.571 6.098 44.188", "Si -3.363 4.194 47.247", "Pt -6.513 7.309 50.924", "Pt -4.588 5.385 51.614", "Si -4.563 7.926 52.270", "Si -2.638 6.001 50.268", "Si 3.737 7.454 43.221", "Pt 2.404 8.555 44.925", "Pt 5.777 8.159 47.954", "Pt -0.178 13.740 48.551", "Pt 4.525 6.826 45.604", "Si 3.786 7.479 49.333", "Si 4.422 9.238 46.248", "Si 6.399 7.413 44.230", "Si -2.083 13.161 47.250", "Pt 2.470 8.593 50.924", "Pt 4.395 6.668 51.614", "Si 4.420 9.209 52.270", "Si 6.345 7.284 50.268", "Si -0.152 11.267 43.215", "Pt -1.460 12.380 44.933", "Pt 1.931 12.009 47.949", "Pt 3.676 9.900 48.542", "Pt 0.671 10.666 45.599", "Si -0.060 11.325 49.337", "Si 0.550 13.070 46.258", "Si 2.553 11.247 44.225", "Si 1.770 9.313 47.250", "Pt -1.380 12.442 50.924", "Pt 0.545 10.517 51.614", "Si 0.570 13.059 52.270", "Si 2.495 11.134 50.268"], "doped": ["Si 7.388 7.701 7.803", "Si 0.037 1.927 9.089", "Si -5.742 5.776 10.448", "Si -5.778 7.700 11.807", "Si 3.846 11.549 13.168", "Si -3.849 5.775 14.528", "Si -1.924 1.925 15.889", "Si -1.923 3.849 17.249", "Si -0.311 3.851 7.803", "Si 0.037 5.776 9.089", "Si -5.742 9.625 10.448", "Si 1.921 3.851 11.808", "Si -3.853 7.700 13.168", "Si -3.849 9.624 14.528", "Si -1.924 5.774 15.889", "Si -1.923 7.699 17.249", "Si 3.539 11.551 7.803", "Si -3.813 5.776 9.089", "Si -1.892 1.926 10.448", "Si -1.928 3.851 11.807", "Si 7.696 7.700 13.167", "Si 0.001 1.925 14.528", "Si -5.773 5.774 15.889", "Si -5.773 7.699 17.249", "Si -4.161 7.701 7.803", "Si -3.813 9.626 9.089", "Si -1.892 5.776 10.448", "Si -1.928 7.700 11.807", "Si -0.003 3.850 13.168", "Si 0.001 5.775 14.528", "Si 1.926 1.925 15.889", "Si 1.927 3.849 17.249", "Si 3.538 3.851 7.803", "Si 3.886 5.776 9.089", "Si -1.892 9.625 10.448", "Si -1.928 11.550 11.807", "Si -0.003 7.700 13.168", "Si 0.001 9.624 14.528", "Si 1.926 5.774 15.889", "Si 1.927 7.699 17.249", "Si 3.538 7.701 7.803", "Si 3.886 9.626 9.089", "Si -1.892 13.475 10.448", "Si 5.771 7.700 11.807", "Si -0.004 11.549 13.168", "Si 0.001 13.474 14.528", "Si 1.926 9.624 15.889", "Si 1.927 11.548 17.249", "Si -0.311 7.701 7.803", "Si 0.037 9.626 9.089", "Si 1.958 5.776 10.448", "Si 1.921 7.700 11.807", "Si 3.846 3.850 13.168", "Si 3.850 5.775 14.528", "Si -1.924 9.624 15.889", "Si -1.923 11.548 17.249", "Si -0.311 11.551 7.803", "Si 0.037 13.476 9.089", "Si 1.957 9.625 10.448", "Si 1.921 11.550 11.808", "Si 3.846 7.700 13.168", "Si 3.850 9.624 14.528", "Si 5.776 5.774 15.889", "Si 5.776 7.699 17.249", "H 5.915 7.701 7.600", "H -7.444 7.701 6.430", "H 0.256 3.851 6.430", "H -1.784 3.851 7.600", "H -3.594 3.851 6.430", "H 2.065 11.551 7.600", "H -3.594 7.701 6.430", "H -5.634 7.701 7.600", "H 2.065 3.851 7.600", "H -3.594 11.551 6.430", "H 4.105 7.701 6.430", "H 2.065 7.701 7.600", "H 0.256 7.701 6.430", "H -1.784 7.701 7.600", "H 0.256 11.551 6.430", "H -1.784 11.551 7.600", "Si 0.002 -0.001 18.610", "Si 0.003 1.923 19.971", "Si -5.770 5.772 21.332", "Si -5.768 7.697 22.692", "Si -3.845 3.848 24.054", "Si -3.842 5.772 25.416", "Si -1.914 1.920 26.769", "Si -1.907 3.844 28.129", "Si -0.001 15.392 29.479", "Si 0.002 3.848 18.610", "Si 0.004 5.773 19.971", "Si 1.929 1.922 21.331", "Si 1.930 3.846 22.691", "Si -3.843 7.697 24.054", "Si -3.839 9.622 25.415", "Si -1.913 5.771 26.773", "Si -1.915 7.691 28.141", "Si 0.008 3.832 29.506", "Si -3.847 3.848 18.610", "Si -3.846 5.772 19.970", "Si -1.921 1.923 21.333", "Si -1.920 3.848 22.693", "Si 0.007 -0.004 24.052", "Si 0.010 1.920 25.411", "Si -5.768 5.769 26.775", "Si -5.767 7.696 28.131", "Si 3.864 11.527 29.476", "Si -3.847 7.698 18.610", "Si -3.846 9.623 19.970", "Si -1.921 5.772 21.331", "Si -1.920 7.696 22.691", "Si 0.007 3.847 24.053", "Si 0.010 5.772 25.415", "Si 1.935 1.921 26.772", "Si 1.933 3.838 28.143", "Si -3.845 7.677 29.494", "Si 3.852 3.849 18.610", "Si 3.853 5.773 19.970", "Si -1.921 9.622 21.332", "Si -1.921 11.548 22.692", "Si 0.005 7.695 24.052", "Si 0.001 9.619 25.412", "Si 1.930 5.770 26.785", "Si 1.929 7.702 28.140", "Si 3.861 3.847 29.500", "Si 3.852 7.699 18.610", "Si 3.853 9.623 19.971", "Si 5.778 5.773 21.331", "Si 5.778 7.696 22.694", "Si 0.003 11.546 24.054", "Si 0.005 13.471 25.415", "Si 1.924 9.619 26.770", "Si 1.929 11.540 28.132", "Si 3.854 7.714 29.503", "Si 0.002 7.698 18.610", "Si 0.003 9.623 19.971", "Si 1.929 5.773 21.332", "Si 1.930 7.698 22.692", "Si 3.854 3.846 24.052", "Si 3.850 5.769 25.415", "Si -1.918 9.620 26.782", "Si -1.914 11.551 28.139", "Si 0.010 7.699 29.508", "Si 0.002 11.548 18.610", "Si 0.004 13.473 19.971", "Si 1.929 9.623 21.332", "Si 1.929 11.547 22.694", "Si 3.853 7.696 24.056", "Si 3.855 9.622 25.415", "Si 5.775 5.770 26.772", "Si 5.772 7.695 28.130", "Si 0.010 11.559 29.503", "Si -0.023 1.892 30.860", "Si 1.948 13.451 32.236", "Si -5.682 7.682 33.571", "Si -3.839 3.944 34.963", "Si -3.691 5.897 36.261", "Si 0.018 5.763 30.858", "Si -5.779 9.575 32.167", "Si 1.923 3.787 33.504", "Si -3.747 7.810 34.957", "Si -3.202 9.690 36.314", "Si -3.853 5.731 30.838", "Si 5.779 9.608 32.285", "Si -1.897 3.853 33.629", "Si -7.595 7.638 34.913", "Si 0.248 1.937 36.134", "Si -3.834 9.606 30.843", "Si -1.931 5.722 32.181", "Si -1.904 7.636 33.512", "Si 0.076 3.931 34.952", "Si 0.633 5.822 36.308", "Si 3.856 5.788 30.848", "Si -1.913 9.613 32.213", "Si -1.956 11.584 33.524", "Si -0.007 7.647 34.891", "Si -0.760 9.527 36.126", "Si 3.872 9.637 30.882", "Si 5.782 5.807 32.201", "Si 5.786 7.673 33.665", "Si -0.123 11.513 34.990", "Si -0.019 13.443 36.360", "Si 0.013 9.637 30.862", "Si 1.947 5.775 32.225", "Si 1.929 7.749 33.561", "Si 3.826 3.776 34.874", "Si 3.073 5.622 36.132", "Si 0.022 13.492 30.865", "Si 1.940 9.671 32.228", "Si 1.883 11.562 33.663", "Si 3.798 7.552 35.001", "Sn 3.629 9.628 36.636", "Pt 0.092 6.265 38.647", "Pt 3.121 5.522 41.959", "Pt -2.783 11.170 42.596", "Pt 1.756 3.989 39.502", "Si 2.133 6.360 39.932", "Si 3.754 4.855 38.244", "Si -4.578 10.527 41.098", "Pt -3.793 10.093 38.660", "Pt -0.760 9.324 41.951", "Pt 1.075 7.329 42.594", "Pt -2.133 7.762 39.463", "Si -1.720 10.120 39.905", "Si -0.060 8.749 38.236", "Si -0.752 6.737 41.093", "Si 6.145 9.279 37.550", "Pt -2.740 3.459 39.051", "Pt 0.628 2.990 42.017", "Pt -5.280 8.631 42.577", "Pt -0.430 1.909 39.674", "Si -0.605 4.262 40.067", "Si 1.580 1.827 38.080", "Si -7.217 8.037 41.269", "Si 2.030 13.441 37.503", "Pt -6.551 7.342 39.073", "Pt -3.381 6.690 41.871", "Pt -1.440 4.797 42.488", "Si -4.446 7.942 39.999", "Si -2.215 5.668 38.108", "Si -3.469 4.244 41.157", "Pt 2.262 8.491 38.967", "Pt 5.776 8.155 41.939", "Pt -0.234 13.702 42.606", "Pt 4.511 6.765 39.669", "Si 4.359 9.133 40.196", "Si 6.515 6.989 38.152", "Si -2.104 13.074 41.229", "Pt -1.607 12.286 39.008", "Pt 1.900 12.004 41.964", "Pt 3.643 9.875 42.595", "Pt 0.656 10.674 39.755", "Si 0.475 13.042 40.196", "Si 2.565 11.306 38.478", "Si 1.780 9.221 41.227", "Si 1.174 4.910 43.263", "Pt -0.152 6.017 44.920", "Pt 3.212 5.589 47.955", "Pt -2.735 11.178 48.562", "Pt 1.947 4.259 45.633", "Si 1.222 4.910 49.341", "Si 1.854 6.666 46.275", "Si 3.838 4.815 44.253", "Si -4.638 10.592 47.261", "Pt -0.097 6.026 50.924", "Pt 1.828 4.101 51.614", "Si 1.853 6.643 52.271", "Si 3.778 4.718 50.268", "Si -2.737 8.681 43.198", "Pt -3.990 9.852 44.938", "Pt -0.635 9.438 47.955", "Pt 1.110 7.330 48.558", "Pt -1.912 8.084 45.612", "Si -2.631 8.756 49.337", "Si -1.998 10.495 46.275", "Si -0.022 8.660 44.250", "Si -0.799 6.745 47.258", "Pt -3.946 9.876 50.924", "Pt -2.021 7.951 51.614", "Si -1.996 10.492 52.271", "Si -0.071 8.567 50.268", "Si -1.399 2.374 43.207", "Pt -2.708 3.457 44.887", "Pt 0.647 3.021 47.959", "Pt -5.307 8.609 48.562", "Pt -0.608 1.702 45.606", "Si -1.345 2.342 49.339", "Si -0.720 4.106 46.263", "Si 1.300 2.266 44.245", "Si -7.219 8.043 47.262", "Pt -2.663 3.460 50.924", "Pt -0.738 1.535 51.614", "Si -0.713 4.076 52.271", "Si 1.212 2.151 50.268", "Si -5.290 6.205 43.238", "Pt -6.583 7.288 44.917", "Pt -3.209 6.861 47.958", "Pt -1.455 4.758 48.557", "Pt -4.464 5.547 45.590", "Si -5.198 6.190 49.341", "Si -4.571 7.949 46.272", "Si -2.568 6.105 44.187", "Si -3.361 4.197 47.246", "Pt -6.513 7.309 50.924", "Pt -4.588 5.385 51.614", "Si -4.563 7.926 52.271", "Si -2.638 6.001 50.268", "Si 3.730 7.461 43.213", "Pt 2.406 8.561 44.927", "Pt 5.777 8.162 47.952", "Pt -0.178 13.743 48.551", "Pt 4.527 6.831 45.599", "Si 3.788 7.481 49.333", "Si 4.424 9.243 46.247", "Si 6.401 7.421 44.228", "Si -2.083 13.167 47.248", "Pt 2.470 8.593 50.924", "Pt 4.395 6.668 51.614", "Si 4.420 9.209 52.271", "Si 6.345 7.284 50.268", "Si -0.153 11.276 43.208", "Pt -1.459 12.387 44.931", "Pt 1.931 12.013 47.947", "Pt 3.676 9.904 48.542", "Pt 0.672 10.672 45.596", "Si -0.059 11.327 49.336", "Si 0.550 13.076 46.257", "Si 2.556 11.253 44.227", "Si 1.770 9.319 47.250", "Pt -1.380 12.442 50.924", "Pt 0.545 10.517 51.614", "Si 0.570 13.059 52.271", "Si 2.495 11.134 50.268"]}, "notes_on_the_results": {"warnings": ["In r²SCAN the Fermi level of the clean and doped cells lies at or past a band edge of Si. Carriers then limit the shift, which depends on the method's gap and the slab's thickness."]}, "run_times": ["r²SCAN relaxation in our DFT code, 22 runs (313 atoms): 544 to 860 s each on 16 vCPUs (AMD EPYC).", "search of the dopant's sites with the learned potential PET-MAD (313 atoms): 2,371 s on 16 vCPUs (AMD EPYC).", "r²SCAN single point in our DFT code, 12 runs (2 to 313 atoms): 3 to 403 s each on 16 vCPUs (AMD EPYC).", "r²SCAN single point in our DFT code, 12 runs (313 atoms): 360 to 729 s each on 32 vCPUs (AMD EPYC).", "HSE06 single point in our DFT code, 10 runs (313 atoms): 331 to 640 s each on 60 vCPUs (AMD EPYC, Intel Xeon).", "r²SCAN band edges of a bulk crystal in our DFT code, 2 runs (2 atoms): 5 s each on 16 vCPUs (AMD EPYC).", "HSE06 band edges of a bulk crystal in our DFT code (2 atoms): 7 s on 16 vCPUs (AMD EPYC)."]}